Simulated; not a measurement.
{"formula": "GdIr2", "space_group": "Fd-3m", "property": "relaxed structure and ground state", "method": {"name": "HSEsol", "program": "dft", "in_general": "The crystal is relaxed with density functional theory in a plane-wave PAW code, using HSEsol, a hybrid of PBEsol with a quarter of exact exchange at short range, with spin. DFT starts from a learned potential's guess (PET-MAD or PET-OMat) where that lies near the starting structure, and from the starting structure too where the guess goes far. A few collinear magnetic orders are tried wherever a moment survives, and the relaxation keeps the starting symmetry unless such an order lowers it. All this is at 0 K, for perfectly ordered crystals, without zero-point energy, spin–orbit coupling, a Hubbard U or long-range dispersion forces. Here r²SCAN relaxes each crystal first and searches its magnetic orders. HSEsol then relaxes it again on a coarser k-mesh, and its energy is corrected to the usual mesh by the change that r²SCAN shows between the two. In HSE06, where we tested it, that leaves an error of about 2 meV per atom in an insulator, and up to 20 in a metal. Where both functionals give a crystal no moments and a gap of over 0.15 eV, and r²SCAN shows that the coarser mesh displaces its structure, that is corrected in the same way.", "caveats": ["HSEsol keeps HSE06's screening length, which HSE06's authors chose partly by its agreement with 13 solids' measured band gaps."]}, "notes": ["HSEsol began from r²SCAN's result, and ran on a coarser k-mesh. Its energy is corrected to the usual mesh by the change that r²SCAN shows between the two, which in a metal leaves it uncertain by 5 to 20 meV per atom."], "values": {"volume_Å3_per_atom": 17.53, "density_g_per_cm3": 17.11, "formation_energy_eV_per_atom": -0.816, "band_gap_eV": 0.0, "magnetic_order": "ferromagnetic", "net_spin_moment_μB_per_formula_unit": 7.09, "largest_atomic_spin_moment_μB": 7.13}, "structure": {"origin_choice": 2, "cell": {"a": 7.493}, "sites": [["Gd", "8a", 0.125, 0.125, 0.125], ["Ir", "16d", 0.5, 0.5, 0.5]], "relaxed_in": "HSEsol", "starting_structure": "a measured one from the Crystallography Open Database", "before_relaxation": {"space_group": "Fd-3m", "origin_choice": 2, "cell": {"a": 7.55}, "sites": [["Gd", "8a", 0.125, 0.125, 0.125], ["Ir", "16d", 0.5, 0.5, 0.5]]}}, "measured": ["Measured at an unlisted temperature: a = 7.550 Å (Compton and Matthias, Acta Crystallographica 12, 651, 1959; COD 2310173). The relaxed volume is 2.2% smaller."], "notes_on_the_results": {"notes": ["Relaxed GdIr₂: space group Fd-3m, 6 atoms in the primitive cell, 17.53 Å³ per atom, 17.11 g/cm³", "Neighbours: Gd has 12 Ir at 3.11 Å and 4 Gd at 3.24 Å. Ir has 6 Ir at 2.65 Å and 6 Gd at 3.11 Å [icosahedron].", "Formation energy: −0.816 eV per atom, from ferromagnetic hcp Gd (space group P6_3/mmc) and fcc Ir (space group Fm-3m).", "Magnetism: undecided, since HSEsol can't rank its best parallel and opposed orders. The results here are for the one that is ferromagnetic, with a net moment of 7.09 μB per formula unit (μ₀M = 1.572 T). The moments within atomic spheres, whose radii are about 0.4 of each atom's shortest bond and so grow with it, are Gd 7.13, Ir −0.11 μB. r²SCAN searched the magnetic orders from six collinear starts, and its best with opposed spins was then relaxed in HSEsol too. In HSEsol that lies 15.2 meV per Gd above parallel spins, give or take 60 on these k-meshes, which is too little to rank them. In r²SCAN itself, the best order with opposed spins lies 18.3 meV per Gd above parallel spins.", "r²SCAN had relaxed the crystal to 18.04 Å³ per atom.", "Band gap (HSEsol): none, so it is a metal."]}, "run_times": {"this_calculation": ["r²SCAN single point, 12 runs (spin-polarised): from 5 s (6 atoms, 128 k-points) to 47 s (12 atoms, 256 k-points, light settings) on 4 vCPUs (AMD EPYC), summing to 3.9 min.", "r²SCAN single point, 4 runs (spin-polarised): from 13 s (12 atoms, 216 k-points, light settings) to 85 s (24 atoms, 108 k-points, light settings) on 16 vCPUs, summing to 3.1 min.", "r²SCAN relaxation (6 atoms, 7×7×7 k-mesh, spin-polarised, 4 steps): 15 s on 4 vCPUs (AMD EPYC).", "HSEsol single point, 4 runs (spin-polarised): from 59 s (6 atoms, 128 k-points) to 4.0 min (12 atoms, 64 k-points) on 16 vCPUs, summing to 8.1 min.", "PBEsol+U single point, 4 runs (spin-polarised): from 5 s (6 atoms, 3×3×3 k-mesh) to 11 s (12 atoms, 16 k-points) on 4 vCPUs, summing to 32 s.", "PBEsol+U search for the lowest filling of the orbitals, 2 runs (spin-polarised, light settings): 3 s (6 atoms, 3×3×3 k-mesh) and 19 s (12 atoms, 16 k-points) on 4 vCPUs.", "HSEsol relaxation, 2 runs (spin-polarised, 5 steps): 3.5 min (6 atoms, 128 k-points) and 14 min (12 atoms, 64 k-points) on 16 vCPUs (Intel Xeon).", "Together these used 7.9 vCPU-hours."]}}